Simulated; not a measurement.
{"material": "amorphous Ti₆₅Bi₂₀Pb₁₅ oxide", "nominal_atomic_percent": {"Bi": 7.27, "O": 63.64, "Pb": 5.45, "Ti": 23.64}, "how_its_cells_were_made": "The learned potential PET-MAD-S 1.6 cooled 6 melts of about 101 atoms (starting temperature 2900 to 3600 K) at 63 to 80 K/ps, with its pressure corrected to DFT's, to 45% of their starting temperature, and then to 300 K in a few ps. VASP, in r²SCAN+rVV10 without spin, then relaxed each glass's atoms and volume at 0 K. Springs kept the hot anions from pairing. So fast a quench leaves more disorder than a real glass has, and the composition may really crystallise or unmix.", "cell": "Number 5 of 6. One cell's values scatter about the glass's.", "atoms_in_the_cell": {"Bi": 6, "O": 63, "Pb": 6, "Ti": 24}, "structure": {"method": "A learned potential's quench, last relaxed in r²SCAN+rVV10 by our DFT code.", "cubic_cell_side_angstrom": 10.937, "positions_angstrom": {"Bi": [[9.22, 1.2, 4.31], [1.34, 3.54, 2.5], [9.32, 8.74, 2.75], [7.37, 3.77, 6.01], [6.47, 7.2, 8.48], [2.74, 9.59, 10.18]], "O": [[4.71, 9.74, 6.97], [8.94, 4.17, 10.64], [1.35, 2.54, 0.46], [8.61, 7.3, 9.36], [4.34, 1.52, 7.6], [7.02, 5.59, 10.0], [9.47, 2.35, 6.03], [2.28, 0.25, 6.15], [4.58, 0.81, 4.81], [8.55, 10.52, 0.45], [1.9, 5.36, 1.46], [5.12, 3.49, 5.79], [6.12, 7.37, 2.83], [1.88, 0.14, 8.86], [10.49, 0.68, 1.79], [5.72, 4.0, 8.36], [2.2, 7.54, 6.28], [3.46, 7.47, 0.64], [5.61, 0.87, 2.41], [5.28, 7.17, 5.67], [9.81, 5.68, 5.25], [9.74, 10.87, 7.57], [3.26, 5.05, 6.87], [10.14, 4.04, 3.0], [10.16, 9.26, 9.96], [2.88, 0.25, 3.0], [4.58, 5.35, 3.78], [1.23, 10.18, 0.64], [0.86, 1.32, 4.0], [4.0, 7.55, 8.1], [6.73, 2.53, 10.66], [7.06, 0.51, 6.75], [9.94, 8.0, 7.21], [3.85, 3.68, 0.49], [2.83, 2.94, 8.82], [8.41, 2.98, 8.29], [0.54, 2.24, 7.75], [10.04, 1.39, 9.85], [7.43, 8.38, 6.35], [3.73, 0.76, 10.84], [7.42, 5.05, 4.21], [5.24, 5.82, 1.07], [1.47, 8.08, 9.02], [10.49, 6.32, 10.54], [10.41, 6.89, 2.78], [3.72, 8.99, 4.41], [1.87, 5.0, 4.33], [7.55, 9.58, 8.7], [0.5, 5.96, 8.05], [0.56, 9.42, 3.38], [6.22, 8.3, 10.59], [6.29, 9.75, 4.15], [2.59, 2.75, 5.99], [2.8, 5.57, 9.63], [7.82, 5.87, 7.13], [8.51, 7.81, 0.91], [8.34, 7.49, 4.25], [4.74, 9.47, 1.71], [3.54, 2.87, 3.65], [9.15, 10.2, 5.17], [8.03, 5.42, 1.83], [6.05, 3.53, 2.38], [7.13, 2.12, 4.43]], "Pb": [[8.28, 2.88, 1.46], [5.92, 0.35, 0.16], [0.5, 4.32, 6.2], [0.3, 4.17, 9.82], [1.84, 7.1, 3.11], [0.52, 9.51, 6.07]], "Ti": [[2.46, 6.61, 8.05], [10.64, 7.42, 9.02], [5.25, 7.75, 1.1], [5.49, 2.22, 3.54], [6.14, 5.33, 2.71], [10.33, 0.02, 10.93], [8.83, 6.99, 6.17], [2.22, 1.39, 7.67], [6.49, 8.05, 4.56], [8.3, 9.02, 10.33], [3.9, 8.24, 6.17], [5.24, 0.41, 6.51], [3.41, 5.53, 0.39], [7.28, 3.75, 9.52], [8.16, 10.03, 6.97], [4.22, 3.55, 7.53], [2.59, 1.37, 4.69], [8.62, 6.09, 0.02], [9.22, 5.55, 3.42], [4.57, 10.23, 3.34], [3.56, 4.4, 4.89], [2.98, 2.38, 10.61], [1.11, 10.85, 2.46], [9.75, 1.69, 7.93]]}}, "density": {"method": "The volume that VASP's r²SCAN+rVV10 gave after the learned potential's quench.", "known_error": "It was 4% from the measured density (root mean square) in 45 oxide glasses and dense films.", "g_per_cm3": 5.91}, "thermal_conductivity": {"method": "Calculated by the harmonic theory of Allen and Feldman, in r²SCAN+rVV10 without spin, by our plane-wave PAW DFT code. That relaxed the cell's atoms again at its volume, to 0.003 eV/Å, and found its force constants by perturbation theory, at 500 eV and Γ. They were interpolated to 4×4×4 wavevectors, with the long-ranged forces of the Born charges. A mode's diffusivity sums its couplings to the others by the heat flux, and we gave that sum's delta function a Gaussian's standard deviation of 1.1 meV, which is four spacings of the lower half of the modes. The modes have Bose–Einstein statistics, and the structure is frozen at every temperature. Anharmonicity, the long free paths of sound waves, any electrons' heat and a film's interfaces are left out.", "known_error": "It usually reads low, and it failed its check on films. For about 55 bulk oxide glasses at room temperature, it gave a median 0.8 of the measured value, and 0.65 to 1.1 for eight in ten. About a quarter of those were measured as diffusivities, which we multiplied by our own heat capacities. For 19 oxide and nitride films the median was 0.8 too, but that range was 0.5 to 1.6, and it predicted the changes between one laboratory's films no better than assuming none. In–Zn and In–Ga–Zn oxides read 0.45 to 0.75, and no oxide of Hf or Zr could be checked. Other temperatures are nearly unchecked, and the cold values can be much lower still, as Si₃N₄'s was at 100 K.", "at_300_k_w_per_m_k": 0.814, "along_x_y_and_z_at_300_k_w_per_m_k": [0.779, 0.809, 0.855], "by_temperature_w_per_m_k": {"100 K": 0.382, "150 K": 0.547, "200 K": 0.667, "250 K": 0.753, "300 K": 0.814, "400 K": 0.891, "500 K": 0.933, "600 K": 0.959}}, "dielectric_response": {"method": "Perturbation theory in r²SCAN+rVV10 by our DFT code, on a shifted 2×2×2 mesh, with the ions' part from the harmonic modes at Γ. One soft mode can dominate that part in a cell.", "known_error": "These weren't themselves checked against measurements. In 356 oxide cells both constants were a median 2% above those of a method in VASP, whose static constant erred by about 25% against measured oxides. That one was 1.6 to 1.8 times too high for five of nine films with much La or Zr, and only 0.4 to 0.6 of the four highest measured constants, those of Nb₂O₅, SrTa₂O₆, LaLuO₃ and a bismuth borate.", "electronic_dielectric_constant": 5.47, "static_dielectric_constant": 34.3, "mean_born_charges_e": {"Bi": 4.61, "O": -2.69, "Pb": 3.43, "Ti": 5.05}}, "run_times": ["r²SCAN+rVV10 relaxation, perturbation theory with a field and Allen–Feldman sums in our DFT code (99 atoms): 979 s on 16 vCPUs (AMD EPYC)."]}